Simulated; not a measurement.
{"property": "XPS core-level shifts at a defect", "host": "orthorhombic Si₂N₂O", "formula": "Si2N2O", "space_group": "Cmc2_1", "defect": "C on a site of N next to a vacancy of N", "symbol": "C_N–v_N(+2)", "charge": 2, "series": ["Core-level shifts of C in orthorhombic Si₂N₂O", "Core-level shifts of the host's atoms around a guest on a site of N next to a vacancy of N in orthorhombic Si₂N₂O"], "method": "Every value is calculated by DFT, and not measured, in the plane-wave PAW program VASP 6.6.1. The cell has 160 sites, on a lattice from r²SCAN in our DFT code, with one mean-value k-point, a cutoff of 410 eV and the PAW files C, N, O and Si_GW. The start is the lowest state of this charge in an earlier search of many sites, shapes and spins, in r²SCAN and HSE06. Its relaxation is in the meta-GGA r²SCAN, as a closed shell. That state's bonds, charges and core levels are used to choose at most three atoms, within 5.5 Å of the defect. On that structure, r²SCAN, the screened hybrid HSE06 and the GGA PBEsol give each one's binding energy as the difference of two total energies (ΔSCF), without and with a whole core hole. Its electron leaves the cell, the valence electrons relax, and the atoms and the other core electrons are held. The hole has no spin, and there is no spin–orbit coupling. Such an energy holds a constant of the PAW file, so only its shift is given, from a reference in the same supercell. Our own code aligns each cell with the perfect one by its far atoms' core levels, and takes out the potential of a charged defect's images, as Kumagai and Oba's point charges (Phys. Rev. B 89, 195205) in the crystal's calculated static permittivity. Bader charges are from critic2, with the smooth valence density summed in the whole density's basins, so they can differ from all-electron ones. The warm-ups start from neutral atoms' density, which in a charged cell draws a harmless warning from VASP's mixer (BRMIX).", "definitions": "A positive shift is to a higher binding energy. It's that between two peaks of one sample, with one Fermi level, in the limit of few defects. A defect that moves the Fermi level also moves all the peaks together, which isn't counted. A charged defect's own potential is counted, with no screening by free carriers or by a nearby defect of the other sign. The initial-state part is from the Kohn–Sham core level in the ground state, and the screening part is the rest, which is negative where the electrons screen the hole better than at the reference. The final state is the one that an SCF with a closed shell reached, and there are no satellites, widths or intensities. Few atoms lie beside a dilute defect, so a shift doesn't show that its peak could be seen. A small v is a vacancy.", "lab_check": "This method missed its lab check, whose mark was a mean miss of 25%. On 36 shifts of a host's atom with one or two known bonds changed, r²SCAN's mean miss was 0.63 eV, or 56% of the measured shifts' mean size (59% in HSE06 and 52% in PBEsol). Of the 34 that were measured at 0.3 eV or more, it gave 33 the right sign and 1 almost no shift, but it gave the smaller shift of Si–H in silicon the wrong sign. All are lines of O, C, Si, Ge or As, so no metal's line was checked, and none was measured at a lone defect in a bulk crystal. They are of the same bond at a surface, at an interface or in a film, where its strain, screening and charge differ. Our shift was too large in 13 of the 14 where our defect was charged (mostly O–H), and too small in 15 of the 22 where it was neutral. On 6 shifts between two forms of a guest, mostly in heavily doped or implanted samples, r²SCAN's mean miss was 2.55 eV (89%), with every sign right. Most of that miss is from two shifts in SiO₂ between forms of opposite charge, which it made about 2.5 times too large.", "known_error": "In our tests in r²SCAN, a cell about twice as large moved 35 shifts at 16 charged defects by a mean 0.02 eV (1.5% of their mean size) and at most 0.08, and 12 shifts at 6 neutral ones by a mean 0.04 eV (6%) and at most 0.15, at a deep defect in silicon. A cutoff of 600 eV with harder PAW files for the light elements moved 20 shifts by a mean 0.01 eV (0.7%). Like atoms' core levels in the perfect cells differ by up to 0.04 eV, and mostly by under 0.01, so a shift of under 0.1 eV means little. Searching 61 defects again, with three times the random moves, found a lower state at 7 of their 183 stable charges (4%).", "notes": ["In our tests on a few gas molecules, the frozen core of this PAW file for Si made Si 2p shifts about 10% larger than all-electron ΔSCF's in PySCF with bonds to F or Cl, and about 20% with bonds to O."], "lines": [{"line": "C 1s", "atom": "C1", "which": "the defect's own C", "neighbours_in_r²SCAN": "3 Si at 1.70 to 1.81 Å", "Bader_charge_in_r²SCAN_e": -2.58, "against": "the line of C_N(-1) in the same crystal", "shift_eV": {"r²SCAN": 3.09, "HSE06": 3.12, "PBEsol": 3.01}, "agreement_between_methods": "The three methods agree on the sign. They span 0.11 eV, or 4% of their mean size.", "parts_in_r²SCAN_eV": {"initial_state": 3.49, "screening": -0.4}, "alignment_and_images_included_in_r²SCAN_eV": 1.51, "reference_sites_in_r²SCAN": [{"neighbours": "3 Si at 1.73 to 1.74 Å", "Bader_charge_e": -2.76}]}, {"line": "Si 2p", "atom": "Si2", "which": "the Si whose bonds the defect changes most, or one of several such, which is on or near a site of its own, 1.7 Å from the nearest part of the defect", "neighbours_in_r²SCAN": "1 O at 1.60 Å, 1 N at 1.68 Å and 1 C at 1.70 Å", "Bader_charge_in_r²SCAN_e": 2.82, "against": "the line of Si in the perfect crystal", "agreement_between_methods": "The three methods agree on the sign. They span 0.10 eV, or 16% of their mean size.", "parts_in_r²SCAN_eV": {"initial_state": 0.98, "screening": -0.42}, "alignment_and_images_included_in_r²SCAN_eV": 0.97, "reference_sites_in_r²SCAN": [{"neighbours": "1 O at 1.63 Å and 3 N at 1.72 to 1.73 Å", "Bader_charge_e": 3.13}]}, {"line": "N 1s", "atom": "N17", "which": "the N whose bonds the defect changes most, or one of several such, which is on or near a site of its own, 4.5 Å from the nearest part of the defect", "neighbours_in_r²SCAN": "4 Si at 1.79 to 2.04 Å", "Bader_charge_in_r²SCAN_e": -2.31, "against": "the line of N in the perfect crystal", "shift_eV": {"r²SCAN": 2.21, "HSE06": 2.26, "PBEsol": 2.15}, "agreement_between_methods": "The three methods agree on the sign. They span 0.11 eV, or 5% of their mean size.", "parts_in_r²SCAN_eV": {"initial_state": 2.54, "screening": -0.33}, "alignment_and_images_included_in_r²SCAN_eV": 0.81, "reference_sites_in_r²SCAN": [{"neighbours": "3 Si at 1.72 to 1.73 Å", "Bader_charge_e": -2.31}]}], "structure_in_r²SCAN": {"shape": "One C lies on a 3-fold site of N, with 3 Si at 1.70 to 1.81 Å. A 3-fold site of N is empty, 2.67 Å from the C. Of the host's other atoms, these have drawn together: Si–Si from 3.04 to 2.56 Å and Si–N from 3.23 to 2.04 Å.", "largest_force_eV_per_Å": 0.02, "triplet_above_the_closed_shell_at_this_structure_and_k_point_eV": 1.95, "nearest_and_most_shifted_atoms": {"columns": "atom, x, y and z (Å from the defect's middle), Bader charge (e), and initial-state shift (eV; C 1s, N 1s, O 1s and Si 2p) from its own site in the perfect crystal, or for one of the defect's own atoms from its reference", "rows": ["C1 -0.245 -1.314 0.012 -2.58 +3.49", "Si2 -0.976 -0.154 -0.985 +2.82 +0.98", "Si3 -0.712 -1.598 1.706 +3.08 +0.64", "Si4 0.673 -2.649 -0.799 +3.07 +0.51", "Si5 0.664 1.078 2.026 +2.98 +2.38", "O6 2.178 0.771 1.755 -1.62 +2.15", "Si7 0.762 3.645 -1.230 +3.07 +2.19", "O8 -2.322 0.601 -0.570 -1.63 +1.66", "O9 2.246 -2.374 -0.552 -1.64 +0.62", "N10 0.267 2.658 2.424 -2.29 +1.86", "N11 -0.378 -0.090 2.536 -2.30 +1.58", "N12 0.212 2.654 -2.481 -2.30 +1.52", "N13 -0.309 4.103 0.006 -2.30 +1.51", "N14 -0.408 -0.058 -2.566 -2.31 +1.27", "O15 2.209 3.306 -0.667 -1.62 +1.86", "N16 0.247 -4.155 -0.026 -2.29 +0.78", "N17 -0.048 5.202 -2.279 -2.31 +2.54"]}, "references": {"C_N(-1)": "One C lies on a 3-fold site of N, with 3 Si at 1.73 to 1.74 Å."}, "primitive_cell_Å": ["0.0000 0.0000 4.8559", "4.4423 2.7505 0.0000", "-4.4423 2.7505 0.0000"], "supercell_matrix": [[-2, 2, 1], [-2, -2, -1], [0, -2, 1]], "nearest_image_Å": 13.5}, "run_times": ["r²SCAN relaxation in VASP, with core levels and a triplet's single point, 2 runs (159 to 160 atoms): 808 to 1,591 s each on 16 vCPUs (AMD EPYC).", "r²SCAN relaxation of the perfect cell in VASP, with core levels (160 atoms): 292 s on 16 vCPUs (AMD EPYC).", "r²SCAN single point in VASP, and its Bader charges in critic2, 3 runs (159 to 160 atoms): 294 to 393 s each on 16 vCPUs (AMD EPYC).", "r²SCAN single points without a core hole and with each, in VASP, from a semilocal warm-up, 4 runs (159 to 160 atoms): 541 to 1,129 s each on 16 vCPUs (AMD EPYC, Intel Xeon).", "HSE06 single point without a core hole, in VASP, from a semilocal warm-up, 3 runs (159 to 160 atoms): 838 to 1,119 s each on 16 vCPUs (AMD EPYC).", "HSE06 single point with a core hole, in VASP, from a semilocal warm-up, 6 runs (159 to 160 atoms): 499 to 1,442 s each on 16 vCPUs (AMD EPYC, Intel Xeon).", "PBEsol single points without a core hole and with each, in VASP, from a semilocal warm-up, 4 runs (159 to 160 atoms): 149 to 352 s each on 16 vCPUs (AMD EPYC).", "PBEsol single point without a core hole, in VASP, from a semilocal warm-up (160 atoms): 70 s on 16 vCPUs (AMD EPYC)."]}